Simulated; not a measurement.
{"fragment": "AlH2", "formula": "AlH2", "face": "θ-CuAl₂(001)", "about": "Part of a network of reactions for the thermal atomic layer deposition of CuAl2 on itself. The slab was cut from the crystal at rev-vdW-DF2's lattice (a = 6.044, c = 4.870 Å), and is 7.1 Å thick, with its lowest 55% of atoms held and Al outermost. In rev-vdW-DF2 it had the lowest surface energy of 29 endings of 9 low-index faces that aren't polar, each in its smallest cell, at chemical potentials midway between those of the film's equilibria with its two neighbouring solids. In rev-vdW-DF2's tests of this slab with Cl, CO and an adatom, a finer k-mesh than the energies' moved an energy of adsorption by up to 0.07 eV (5.8%), a wider cell (where the site was the same) by 0.02 eV (1.8%), and more held layers by 0.10 eV (8.0%), where the percentages are of those energies' mean size. The film is taken to be this form of the crystal, though it may grow in another, or be amorphous.", "method": "Plane-wave PAW DFT. rev-vdW-DF2 made the structures and vibrations, from starts that learned potentials proposed, and r²SCAN+rVV10, optB88-vdW and RPBE are single points on those structures. optB88-vdW is close kin to rev-vdW-DF2, so their agreement shows little, and RPBE has no dispersion, so it binds large fragments too weakly. A star marks what is adsorbed. Each fragment is alone in its cell on a clean face, where a film that grows is crowded and rough. Energies are electronic, with no zero-point energy unless they say so. The slab is Al64Cu24, with its lowest 48 atoms held, in a cell of 1.46 nm² by 25 Å, with a dipole correction. Its k-mesh is 3×3 for structures and 3×3 for energies, which are extrapolated from a Gaussian smearing of 0.2 eV. Each energy had a search for lower electronic states. rev-vdW-DF2's also tested for a magnet, and the other methods have spin only where it found one. Free molecules and solids were relaxed in rev-vdW-DF2 too, in cells and meshes of their own, and each method has one cutoff for them and the slab. Atoms count as bonded within 1.22 times the sum of their covalent radii plus 0.1 Å, and hollows of different stacking aren't told apart. Wavenumbers are with the slab held still, so by the reduced mass the stretch of a bond to one of its atoms is too low, by up to about half where that atom is much the lighter.", "search": "The learned potential PET-MAD relaxed 32 starts, which were made by docking it at random sites. It then tried 16 changes to the lowest. Another learned potential relaxed 96 more starts. DFT relaxed 4 of the proposed structures. Its state came from none of those searches' starts, but from a second search or a saddle's descent.", "known_errors": ["Against 9 binding energies of H, O and small molecules on Ru, Rh and Ir, derived from measurements, the mean absolute error was 0.33 eV (29% of the mean size) in rev-vdW-DF2, 0.49 (43%) in r²SCAN+rVV10, 0.33 (29%) in optB88-vdW and 0.29 (25%) in RPBE. In rev-vdW-DF2, all of them were too strong. RPBE's error is mostly that of NH₃ and two alkanes, which it binds too weakly or not at all. In rev-vdW-DF2, 7 differences between them of over 0.2 eV (0.61 on average) were 25% off, and 100% had the right sign. So rev-vdW-DF2 missed our pass mark (0.2 eV and 25%, with differences under 50% off and 85% right in sign). Trends between faces are barely tested. No measured case had a halogen, a precursor or a large ligand, or was on Mo or a compound.", "In all 26 whole reactions that were checked against tabulated enthalpies (of metal halides, carbonyls and RuO₄), all four methods put the way from the gaseous precursor to the film too far uphill, by a mean 1.6 to 1.9 eV a molecule (47% to 57% of the mean size). Their spread doesn't show this error, and how it's shared among the steps is unknown.", "A random 75 early fragments were searched again, about three times as hard and from another seed. In rev-vdW-DF2 that found a state over 0.1 eV lower (3% of a mean formation energy) in 6 of them, by at most 0.8 eV. The larger ones among them had had about 50 to 65 starts on PET-MAD, where later ones have 112."], "first_starts_that_became_something_else_on_PET-MAD": {"AlH* + H*": 1}, "formation_energy_eV": {"reaction": "Al(solid) + H2(g) → AlH2*", "rev-vdW-DF2": -0.33, "r²SCAN+rVV10": -0.35, "optB88-vdW": -0.42, "RPBE": -0.11, "range": "0.31 eV, 102% of their mean size (0.09 eV without RPBE)", "signs": "agree"}, "in_rev-vdW-DF2": {"bonded": "Al to 4 Al and 1 Cu; H to 1 Al (×2)", "bonds_to_the_slab_Å": {"Al1–Cu(s)": [2.57], "Al1–Al(s)": [2.71, 2.73, 2.77, 2.77], "H2–Al(s)": [1.76], "H3–Al(s)": [1.76]}, "own_bonds_Å": {"Al1–H2": 1.79, "Al1–H3": 1.77}, "bader_charge_e": -0.66, "bader_charges_e": {"Al1": 0.99, "H2": -0.83, "H3": -0.82}, "work_function_eV": {"clean": 4.06, "with_it": 4.14}, "d_band_centre_of_the_bonded_atoms_when_clean_eV": -3.8, "largest_move_of_a_slab_atom_Å": 0.27, "wavenumbers_cm-1": "179 199 210 505 629 1062 1132 1156 1197", "poses_and_their_eV_above_it_on_the_structures_mesh": [["Al to 4 Al and 1 Cu; H to 1 Al (×2)", 0.0], ["Al to 3 Al; H to 1 Al", 0.1], ["Al to 4 Al and 1 Cu; H to 1 Al", 0.19]], "structure_Å": "Al1 0.00 0.00 1.58; H2 1.43 -1.05 1.81; H3 -0.94 -1.49 1.75; Cu(s) 0.12 -0.08 -0.99; Al(s) 1.19 2.01 0.17; Al(s) 2.15 -1.10 0.21; Al(s) -2.04 1.00 0.10; Al(s) -0.89 -2.19 0.13"}, "run_times": ["a search for a fragment's poses with the learned potential PET-MAD (91 atoms): 137 s on 16 vCPUs (AMD EPYC).", "relaxations with a learned potential, and not DFT (91 atoms): 6 s on one shared H100.", "rev-vdW-DF2 relaxation of a slab, 5 runs (88 to 91 atoms): 45 to 247 s each on 16 vCPUs (AMD EPYC, Intel Xeon).", "rev-vdW-DF2 single point on a slab, with a search for lower electronic states, 4 runs (88 to 91 atoms): 29 to 314 s each on 16 vCPUs (AMD EPYC).", "r²SCAN+rVV10 single point on a slab, with a search for lower electronic states, 2 runs (88 to 91 atoms): 112 to 134 s each on 16 vCPUs (AMD EPYC).", "optB88-vdW single point on a slab, with a search for lower electronic states, 2 runs (88 to 91 atoms): 32 to 103 s each on 16 vCPUs (AMD EPYC, Intel Xeon).", "RPBE single point on a slab, with a search for lower electronic states, 2 runs (88 to 91 atoms): 32 to 34 s each on 16 vCPUs (AMD EPYC).", "rev-vdW-DF2 force constants of an adsorbate by finite differences in the DFT code (91 atoms): 463 s on 16 vCPUs (AMD EPYC)."]}